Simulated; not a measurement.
{"formula": "CoZrF6", "space_group": "R-3", "property": "surface energy and band edges", "of": {"face": "(1 0 -1 4)", "termination": "half a plane of F, with half a plane of F at 0.51 Å and CoZrF2 at 1.66 Å beneath it as cut"}, "method": {"name": "r²SCAN+U (U = 2.3 eV on Co) on a slab, with HSE06 for the band edges that are marked so", "program": "dft", "known_error": "Magnets with a gap are untested, and on ten faces of other crystals ionisation energies were on average 0.8 eV too low in r²SCAN and 0.4 eV off in HSE06, and up to 1.7 and 1.1 too low. No slab in those tests had a U."}, "notes": ["The slab was started in the crystal's magnetic order, and no other was tried at the face.", "The band edges are the crystal's own, and leave out the face's states in the gap.", "The moments are sizes, for each element's outermost atoms, however deep those lie. Each is within a sphere whose radius is about 0.4 of its atom's shortest bond, so a change in that bond at the face changes the value by that alone.", "The cut isn't flat, but goes round some atoms.", "The cut breaks 9.3 Co–F (2.03 Å) bonds per nm², for the two new faces together.", "The slab is bare and stoichiometric. A learned potential (PET-OMat) chose its cut and starting positions, from which r²SCAN+U relaxed it, with its middle held. A reconstruction may have been missed.", "The remaining notes are on the crystal's structure and ground state.", "In our tests on five chlorides and bromides, the gap in r²SCAN with a U was up to 1.5 eV too narrow. We have tested no fluoride, whose gap may be several eV too narrow.", "r²SCAN+U can choose the wrong magnetic order, or give one to a crystal that really has none."], "caution": "Some of these results are doubtful; see the notes after them.", "values": {"surface_energy_J_per_m2": 0.65, "ionisation_energy_eV": 8.39, "electron_affinity_eV": 4.39, "ionisation_energy_hse06_eV": 8.94, "electron_affinity_hse06_eV": 3.83, "gap_at_face_eV": 3.16, "filled_surface_states_above_valence_top_eV": 0.27, "empty_surface_states_below_conduction_bottom_eV": 0.58, "tensile_surface_stress_averaged_over_directions_N_per_m": 0.4, "outer_atoms_move_out_from_slab_middle_A": {"F": 0.11}, "moment_within_spheres_of_topmost_atoms_μB": {"Co": 2.56}, "their_moment_within_spheres_in_the_crystal_μB": {"Co": 2.66}}, "structure": {"cell": {"a": 5.481, "c": 13.91}, "sites": [["Co", "3a", 0, 0, 0], ["Zr", "3b", 0, 0, 0.5], ["F", "18f", -0.0029, 0.4075, 0.7498]], "relaxed_in": "r²SCAN+U (U = 2.3 eV on Co)", "starting_structure": "a measured one from the Crystallography Open Database", "slab": {"atoms": 96, "thickness_A": 16.8, "surface_cell": {"a": 9.57, "b": 9.57, "gamma": 110.1}}}, "ground_state": {"method": "r²SCAN+U", "program": "dft", "energy_above_hull_meV_per_atom": 21, "magnetic_order": "antiferromagnetic"}, "notes_on_the_results": {"notes": ["In HSE06 the crystal and the slab may have their open shells in different states, so its band edges are less sure.", "In the slab's middle, the orbitals that have a U started from the crystal's own filling. Near its faces they went on from a thinner slab's, which had started from that too. The free atoms were slightly shaken. Some or all of the outer Co ions ended in another filling than the crystal's. The outer ions' other fillings weren't searched, and one may lie lower."]}, "run_times": {"this_property": ["The learned potential PET-OMat, first guess at the structure, which DFT may not use (16 atoms): 10 s on 4 vCPUs (AMD EPYC).", "The learned potential PET-OMat, screening and relaxations of candidate slabs, 4 runs: from 77 s (at most 96 atoms, 1 face) to 12 min (at most 96 atoms, 12 faces) on 16 vCPUs, summing to 21 min.", "r²SCAN+U relaxation in a fixed cell, 8 runs (spin-polarised): from 24 s (16 atoms, 56 k-points, 5 steps) to 7.3 min (64 atoms, 4 k-points, cell with vacuum, 12 steps) on 16 vCPUs (AMD EPYC), summing to 22 min.", "r²SCAN+U single point, 10 runs (spin-polarised): from 8 s (16 atoms, 56 k-points) to 3.1 min (96 atoms, 9 k-points, cell with vacuum) on 16 vCPUs (AMD EPYC), summing to 10 min.", "r²SCAN+U single point with band energies, 2 runs (spin-polarised, cell with vacuum): 4.2 min (80 atoms, 8 k-points, bands at 22 k-points) and 6.5 min (96 atoms, 9 k-points, bands at 14 k-points) on 16 vCPUs (AMD EPYC).", "r²SCAN+U single point with band energies, 2 runs (16 atoms, bands at 1 k-point, spin-polarised): 17 s (24 k-points) and 19 s (32 k-points) on 4 vCPUs (AMD EPYC).", "HSE06 single point with band energies (16 atoms, 24 k-points, bands at 1 k-point, spin-polarised): 42 s on 16 vCPUs (AMD EPYC).", "HSE06 single point (48 atoms, 6 k-points, spin-polarised, cell with vacuum): 1.9 h on 16 vCPUs (AMD EPYC).", "HSE06 single point (64 atoms, 4 k-points, spin-polarised, cell with vacuum): 2.5 h on 32 vCPUs (AMD EPYC).", "Together these used 126 vCPU-hours.", "These runs were for 3 cuts of its faces together."]}}